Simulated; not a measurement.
{"formula": "SrCa2Al2", "space_group": "C2/m", "property": "orbital make-up of the electronic states", "method": {"name": "r²SCAN, with Löwdin's projections of the states", "program": "our DFT code", "known_error": "In our tests on 61 crystals, our DFT code and VASP agreed within 0.05 eV on a centre and 1 point on a share nine times in ten, but another choice of orbitals often changes a share by 10 to 60% of itself, and typically moves a centre by 0.1 eV, or by 0.3 for an early metal's d and 0.7 for a metal's p."}, "notes": ["Our DFT code projects the states on free atoms' orbitals, made orthogonal by Löwdin's method, and our own script averages over energy, so counts and shares are approximate.", "A shell's centre is the mean energy of the middle 80% of its filled states, over all its element's atoms, and its marks are the means around their 10% and 90% points. Its count includes its share of the bonds, so a formally empty shell has one too.", "Energies are from the Fermi level, and states are counted down to −17 eV. A shell may have gaps between its marks, so its centre is a mean and needn't be a level. Weight in a distant band can pull a mark far out, and the centre too.", "Densities of states are of both spins, and are converged to about 5%, except beside narrow peaks and in dips. Those at the Fermi level are averaged over about 0.1 eV, so beside a steep edge they take in its tail.", "The rest of the states lies in shells that aren't named, such as most elements' outer s, or in no orbital, as between the atoms. Most metals' empty p shells aren't projected on, so their neighbours' counts and shares take in part of that weight.", "The empty d shells of Sr and Ca are projected on for the shares, and not for the counts.", "The d shells of Sr and Ca are wide enough to take in part of the neighbours' states, so their weight at the Fermi level can be too high."], "structure": {"cell": {"a": 12.405, "b": 4.499, "c": 6.272, "beta": 100.63}, "sites": [["Sr", "2a", 0, 0, 0], ["Ca", "4i", 0.3458, 0, 0.4134], ["Al", "4i", 0.2726, 0, 0.8986]], "relaxed_in": "r²SCAN", "starting_structure": "a calculated one from the Alexandria database"}, "values": {"filled_shells": {"Al 3p": {"electrons_per_atom": 3.1, "centre_eV": -1.59, "lower_mark_eV": -4.3, "upper_mark_eV": -0.4}}, "states_at_the_fermi_level_per_eV_per_atom": 0.66, "mean_states_per_eV_per_atom_in_ranges_from_the_fermi_level": {"−1.5 to 0 eV": 0.69, "−0.3 to 0 eV": 0.59, "0 to 0.3 eV": 0.63, "0 to 1.5 eV": 0.85}, "shares_at_the_fermi_level_percent": {"Al 3p": 33, "Ca 3d": 31, "Sr 4d": 19, "the rest": 17}, "states_at_the_fermi_level_per_eV_per_atom_of_its_element": {"Sr 4d": 0.64, "Ca 3d": 0.5, "Al 3p": 0.54}}, "ground_state": {"method": "r²SCAN", "program": "our DFT code", "energy_above_hull_meV_per_atom": 69, "magnetic_order": "antiferromagnetic"}, "notes_on_the_results": {"notes": ["Within 1.5 eV of the Fermi level the density of states, per eV and atom and averaged over about 0.1 eV, is highest (1.21) at +1.00 eV. Within 1.5 eV of the Fermi level it is lowest (0.55) at the lower end of that range.", "The remaining notes are on the crystal's structure and ground state.", "Each spin is spread over several atoms or lies between them. The spin density's absolute value adds up to 0.83 μB per formula unit, and the moments within atomic spheres, without their signs, to 0.05. The state that counts as parallel spins has a net moment of 0.38 μB per formula unit, though part of that state's own spin density is opposed, so that its absolute value adds up to 0.72. DFT often gives a metal weak moments that the real one lacks, so this one's may not be real.", "Another opposed order of its spins, which wasn't relaxed, may lie as low, and would have somewhat different moments and bands."]}, "run_times": {"this_property": ["Our DFT code, r²SCAN single point with density of states, 4 runs (10 atoms, 243 k-points, 1,536-point k-mesh for the density of states, spin-polarised): 1.7 to 4.0 min each on 16 vCPUs (Intel Xeon), summing to 11 min.", "Of these, the runs added for the analysis of the shells (methods run: r²SCAN) used 79 vCPU-minutes.", "Of these, the runs added for the analysis of the Fermi level (methods run: r²SCAN) used 1.7 vCPU-hours.", "A calculation may also rest on runs that weren't added for it."]}}